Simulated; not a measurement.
{"formula": "AlH3", "space_group": "R-3c", "property": "relaxed structure and ground state", "method": {"name": "vdW-DF-cx", "program": "VASP 6.6.1", "in_general": "The crystal is relaxed with density functional theory in VASP, a plane-wave PAW code, using vdW-DF-cx, a nonlocal van der Waals functional, with spin. DFT starts from a learned potential's guess (PET-MAD or PET-OMat) where that lies near the starting structure, and from the starting structure too where the guess goes far. A few collinear magnetic orders are tried wherever a moment survives, and the relaxation keeps the starting symmetry unless such an order lowers it. All this is at 0 K, for perfectly ordered crystals, without zero-point energy, spin–orbit coupling or a Hubbard U. VASP gives the energies, forces and stresses, and our own optimiser moves the atoms and the cell, with the stress corrected for the finite cutoff."}, "values": {"volume_Å3_per_atom": 8.18, "density_g_per_cm3": 1.52, "formation_energy_eV_per_atom": -0.034, "band_gap_eV": 2.56, "least_direct_gap_eV": 2.66, "magnetic_order": "none"}, "structure": {"cell": {"a": 4.377, "c": 11.838}, "sites": [["Al", "6b", 0, 0, 0], ["H", "18e", 0.3541, 0, 0.25]], "relaxed_in": "vdW-DF-cx", "starting_structure": "a calculated one from the Materials Project", "before_relaxation": {"space_group": "R-3c", "cell": {"a": 4.407, "c": 11.711}, "sites": [["Al", "6b", 0, 0, 0], ["H", "18e", 0.3674, 0, 0.25]]}}, "notes_on_the_results": {"notes": ["Relaxed AlH₃: space group R-3c, 8 atoms in the primitive cell, 8.18 Å³ per atom, 1.52 g/cm³", "Neighbours: Al has 6 H at 1.73 Å [AlH₆ octahedron]. H has 2 Al at 1.73 Å (137° apart). The shortest Al–Al distance is 3.21 Å.", "Formation energy: −0.034 eV per atom, from fcc Al (space group Fm-3m) and H₂ molecules.", "Magnetism: no moments survive from a start with parallel spins.", "Band gap (vdW-DF-cx): 2.56 eV, indirect, from a point near k = (0.16, 0.2, 0.88) to Γ. The least direct gap is 2.66 eV, at Γ. Here k is in the reciprocal axes of the conventional cell."]}, "run_times": {"this_calculation": ["VASP, vdW-DF-cx single point, 2 runs (8 atoms): 12 s (4×4×4 k-mesh, spin-polarised, light settings) and 18 s (7×7×7 k-mesh) on 16 vCPUs (AMD EPYC).", "The learned potential PET-OMat, finite-difference Hessian to precondition DFT's relaxation (8 atoms): 11 s on 4 vCPUs (AMD EPYC).", "VASP, vdW-DF-cx relaxation (8 atoms, 4×4×4 k-mesh, 5 steps): 24 s on 16 vCPUs (AMD EPYC).", "VASP, vdW-DF-cx single point with band energies (8 atoms, 162 k-points, bands at 158 k-points): 30 s on 16 vCPUs (AMD EPYC).", "Together these used 23 vCPU-minutes."]}}